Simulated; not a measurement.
{"formula": "NiZn8", "space_group": "I4/mmm", "property": "plasma frequency and Fermi velocity", "method": {"name": "r²SCAN", "program": "The DFT code and BoltzTraP2 26.3.1", "known_error": "In our tests on 28 metals, its plasma frequencies missed the measured ones by 13% in the median and were mostly too high, most of all in the magnets Fe and FeSn, at 1.7 and 2.6 times the measured."}, "notes": ["BoltzTraP2 interpolated the bands from 430 irreducible k-points. The sums over the Fermi surface are at 300 K, without spin–orbit coupling. The plasma frequency is Drude's, unscreened. All electrons are taken to have one mean free path λ, which isn't calculated. Correlations that make electrons heavier are left out."], "values": {"plasma_frequency_eV": 7.82, "rms_fermi_velocity_1e5_m_per_s": 12.1, "resistivity_times_mean_free_path_1e-16_ohm_m2": 10.3, "lowest_plasma_frequency_eV": 7.47, "highest_plasma_frequency_eV": 8.47, "resistivity_times_mean_free_path_along_best_axis_1e-16_ohm_m2": 9.2, "resistivity_times_mean_free_path_along_worst_axis_1e-16_ohm_m2": 11.0}, "structure": {"cell": {"a": 8.03, "c": 3.719}, "sites": [["Ni", "2a", 0, 0, 0], ["Zn", "8h", 0.3377, 0.3377, 0], ["Zn", "8i", 0.3293, 0, 0]], "relaxed_in": "r²SCAN", "starting_structure": "a calculated one from the Alexandria database"}, "ground_state": {"method": "r²SCAN", "program": "dft", "energy_above_hull_meV_per_atom": 71, "magnetic_order": "none"}, "notes_on_the_results": {"notes": ["The plasma frequency is 7.47 eV in the ab plane and 8.47 along c, with a root mean square of 7.82. On their own k-mesh, these sums have 0.21 states per eV and atom at the Fermi level.", "The resistivity times λ is 11.0 × 10⁻¹⁶ Ω m² in the ab plane and 9.20 along c, with a harmonic mean of 10.3."]}, "run_times": {"this_property": ["r²SCAN single point with band energies (9 atoms, 375 k-points, bands at 78 k-points): 11 s on 4 vCPUs (AMD EPYC).", "r²SCAN single point with band energies, 4 runs (9 atoms, 375 k-points): from 6 s (bands at 210 k-points) to 13 s (bands at 320 k-points) on 16 vCPUs (AMD EPYC), summing to 40 s.", "BoltzTraP2, band interpolation and Boltzmann transport, 3 runs (9 atoms): from 18 s (6 bands, 78 irreducible k-points) to 20 s (7 bands, 430 irreducible k-points) on 4 vCPUs (AMD EPYC), summing to 58 s.", "Together these used 15 vCPU-minutes."]}}